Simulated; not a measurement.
{"defect": "a vacancy of O", "passivant": "2 F", "place": "1.8 Å into the amorphous InGaZn₄O₇ from interface 1, amorphous InGaZn₄O₇ under amorphous HfO₂", "stack": "amorphous HfO₂ on amorphous InGaZn₄O₇", "series": ["the passivants of one O vacancy (at O92, a vacancy of O) in a stack of amorphous HfO₂ on amorphous InGaZn₄O₇, by the passivant", "2 F at the O vacancy of amorphous InGaZn₄O₇ in a stack of amorphous HfO₂ on amorphous InGaZn₄O₇, by its depth at interface 1, amorphous InGaZn₄O₇ under amorphous HfO₂"], "model": "The clean cell has 263 atoms and is 11.0 × 11.0 Å in the plane. It repeats 14 Å of amorphous InGaZn₄O₇ and 12 Å of amorphous HfO₂, with no vacuum. The periodic stack has 14 Å of amorphous InGaZn₄O₇ and 12 Å of amorphous HfO₂, with two abrupt interfaces and no hydrogen. Both glasses were melted and quenched together, with walls to keep their cations from mixing, on the learned potential NEP89, and then annealed on the learned potential PET-MAD, while a restraint kept the layers from polarising along the normal. This one was chosen from 10 that r²SCAN relaxed, by their energies, gaps, built-in fields and odd coordinations. r²SCAN aged it by keeping whichever of 560 local disturbances lowered it, and relaxed its atoms and its period at a fixed area. It is one model of many possible local structures.", "method": "Plane-wave PAW DFT in our DFT code, with waves that fade out about a cutoff of 510 eV and end at 561, the one k-point (¼, ¼, ¼) and 0.01 eV of Gaussian smearing. The meta-GGA r²SCAN and the screened hybrid HSE06 each relaxed all the atoms, at a fixed lattice. The learned potential PET-MAD, which knows no charge, relaxed 60 starts of the bare defect and 60 with the passivant, and proposed their forms. Rough neutral single points, and then the relaxed states' orbitals, suggested which charges could be stable with the Fermi level between about 0.0 and 2.7 eV on HSE06's scale below. No charge past ±4 was tried, nor past ±2 in a cell that differs from the clean one only by an O atom or an added H. r²SCAN relaxed the likeliest forms, and any that were built by rule, with the charge +2, +1 or 0 when bare and 0 with the passivant. In each charge that the bare defect or the passivated one held, it also relaxed any new form among the lowest two that another learned potential found from those forms and 32 or more distortions. For the bare and the passivated defect that search had two rounds, whose starts and forms are counted together, repeats included. The second had more and other distortions, and handed up to twice as many forms to r²SCAN. HSE06 relaxed the lowest of them, and further starts. Each charge's lowest state was then solved again with a free spin and a search for lower electronic states. A charge counts only if it stays at the defect, and its periodic images are removed by this study's own solution of Komsa and Pasquarello's model for layered dielectrics. The single points are only of the charges that HSE06 holds. So small a cell can't show a shallow level. A layer's band edges are calculated apart, in the same functional on a k-mesh, and lined up by the potential at its inner atoms. They are the bulk material's, and lack a thin layer's confinement, though a monolayer's are those of the lone sheet. A crystal's have r²SCAN's shift from spin–orbit coupling, which nothing else has, and a glass's lie in the tails of its bands. No energy has vibrations or temperature.", "known_errors": "Against 10 measured activation energies of H₂'s reaction with dangling bonds and of the H's loss, with zero-point terms, HSE06 was 0.35 eV off on average (16% of their size). That missed our marks, but beat predicting no change between like cases. The others' mean misses were: HISS 0.36 eV (17%), r²SCAN 0.39 eV (18%). At the Si and Ge of a channel, its barriers counted from H₂ in the gas were on average 0.33 eV too low (21%), and its energies to free an H atom 0.48 eV too high (18%). Some of the measured barriers count from H₂ dissolved in the oxide, which could move that first error by 0.1 eV (6%) either way. Those are all in Si, SiGe, SiC or SiO₂, and no other material's, passivant's or step's energy was checked. r²SCAN's anharmonic X–H stretches were on average 2.6% from 12 measured ones, some of them on free surfaces. That failed our check, as it did no better between like cases than predicting no change. Against 10 measured levels of dangling bonds at Si and SiC under SiO₂, HSE06 was 0.58 eV off on average (28% of the gap). That failed our check, as it did no better between like cases than predicting no change. On Si its +1/0 levels were on average 0.31 eV too low (28%), and its 0/−1 levels 0.13 eV too high (12%). On SiC those of a C adatom over a second-layer C, which may not be the measured centre, were 2.01 eV too high (62%). Against 46 measured levels of main-group defects in bulk crystals, placed in the middle of such stacks' channels, HSE06 gave a value for 43, and was 0.13 eV off on average (7% of the gap). That missed our marks, but beat predicting no change between like cases. Against 24 measured levels of transition metals placed likewise, HSE06 was 0.18 eV off on average (13% of the gap). That passed our check. Against 9 measured levels in insulators, which are less surely assigned, HSE06 gave a value for 7, and was 0.54 eV off on average (8% of the insulator's calculated gap), mostly too low. That missed our marks, but beat predicting no change between like cases. Against 36 measured valence offsets at insulators, HSE06 was 0.73 eV off on average (36% of their size), mostly too low. That missed our marks, but beat predicting no change between like cases. HSE06's isotropic hyperfine couplings were a median of 22% from 9 measured ones. That missed our marks, but beat predicting no change between like cases. A 4×4 k-mesh moved r²SCAN's formation energies of seven defects by up to 0.03 eV (about 1%) in a stack on Si that is 12 Å wide, and a Si vacancy's by 0.18 eV (about 5%) in one of 11 Å. The search for forms had one round unless the method says two, and it can miss a lower one, above all in a glass. After one round, a harder search put some charge over 0.1 eV lower in r²SCAN in 18 of 70 random defects, by 0.55 eV on average (19% of those formation energies) and up to 1.3. After two, a third round did so in 8 of 50 others, by 0.47 eV on average (23% of those formation energies) and up to 1.0. A state with fewer than two unpaired electrons had our DFT code's light search for lower electronic states, and its standard one lowered none of 180 such states. In 139 defects, VASP's r²SCAN levels on the same structures differed by 0.02 eV on average (0.8% of the first layer's HSE06 gap). In 73 cases drawn at random, a wider search from another seed found a passivated form over 0.1 eV lower in r²SCAN for 21, by up to 3.44 eV (74% of its binding energy). In 69 cases, VASP's r²SCAN binding energy on the same structures differed by 0.03 eV on average (0.5%).", "notes": ["The lone interstitial: In HSE06's charge −1 it brings the new bonds In16–F264 and Zn63–F264.", "In HSE06 the valence band of amorphous HfO₂ reaches into the gap of amorphous InGaZn₄O₇, to 0.30 eV, so a level or a Fermi level under that lies in that band.", "Bare: No vacancy was annealed. An ionic glass can close up around an ionised one, so charge +2 may reach lower forms, which would raise its levels. In two bulk cells of amorphous IGZO, anneals gained 0.5 to 0.9 eV, though much of that may have been the glass's own ageing.", "Bare: A level within about 1 eV of an edge of amorphous InGaZn₄O₇ may be that of a carrier which the glass traps by itself, beside the defect.", "Bare: At a level outside the gap of amorphous InGaZn₄O₇, one of the two charges would in time give its carrier to those bands. It stays at the defect here, since this thin cell's gap is wider or its own atoms hold it.", "With the passivant: No other charge was run, as no form had an orbital at the defect that could take one in that range. This cell can't show a shallow level."], "conventions": "Edges, levels and orbitals count from each functional's own valence edge of amorphous InGaZn₄O₇, where that layer comes nearest to the bare defect, though a lone interstitial inside that layer counts from the edge at its own place. A built-in field makes that edge vary with depth, which moves any energy that changes the charge. A binding energy is what it takes to remove the passivant, and a reaction energy is negative where passivation gives energy off. An energy at an edge or at mid-gap has the Fermi level there in amorphous InGaZn₄O₇, and each defect in its lowest held charge. Atoms keep their numbers in the clean stack, added ones follow those, and z runs across the layers. Each near atom is at its periodic image nearest the defect, so a bond may cross the cell's edge. An IAO charge is an atom's charge in our DFT code's intrinsic atomic orbitals.", "band_edges_eV": {"HSE06": {"amorphous InGaZn₄O₇": {"valence": 0.0, "conduction": 2.47}, "amorphous HfO₂": {"valence": 0.3, "conduction": 5.85}}, "HISS": {"amorphous InGaZn₄O₇": {"valence": 0.0, "conduction": 3.4}, "amorphous HfO₂": {"valence": 0.34, "conduction": 6.7}}, "TASK": {"amorphous InGaZn₄O₇": {"valence": 0.0, "conduction": 2.25}, "amorphous HfO₂": {"valence": 0.11, "conduction": 5.43}}, "r²SCAN": {"amorphous InGaZn₄O₇": {"valence": 0.0, "conduction": 1.32}, "amorphous HfO₂": {"valence": 0.16, "conduction": 4.6}}}, "binding_energy_eV": {"against 2 free F atoms": {"with both in charge 0": {"HSE06": 8.95, "HISS": 9.63, "r²SCAN": 9.52}, "at the valence edge": {"HSE06": 2.85, "HISS": 2.12, "r²SCAN": 5.31}, "at mid-gap": {"HSE06": 5.32, "HISS": 5.51, "r²SCAN": 6.63}, "at the conduction edge": {"HSE06": 7.79, "HISS": 8.91, "r²SCAN": 7.95}}, "against 2 separate atoms of interstitial F, as found at one place 6.1 Å into the amorphous InGaZn₄O₇": {"at the valence edge, where HSE06 gives that the charge −1": {"r²SCAN": 0.95}, "at mid-gap, where HSE06 gives that the charge −1": {"r²SCAN": 0.95}, "at the conduction edge, where HSE06 gives that the charge −1": {"r²SCAN": 0.95}}}, "reaction_energy_at_mid-gap_eV": {"exchanging atoms with F₂ molecules": {"HSE06": -3.76, "HISS": -4.22, "r²SCAN": -4.92}, "from 2 HF, giving off H₂": {"HSE06": 2.04, "HISS": 1.86, "r²SCAN": 0.71}}, "effect on the gap of amorphous InGaZn₄O₇": {"bare, it has the charge +2 across the gap, as a fixed charge or an ionised donor; with the passivant, it is neutral across the gap": ["HSE06", "HISS", "r²SCAN"]}, "lowest_held_charges_as_the_Fermi_level_rises_through_that_gap": {"bare": {"HSE06": ["+2"], "HISS": ["+2"], "TASK": ["+2"], "r²SCAN": ["+2"]}, "passivated": {"HSE06": ["0"], "HISS": ["0"], "r²SCAN": ["0"]}}, "charge_transition_levels_eV": {"bare": {"+2/0": {"HSE06": 3.05, "HISS": 3.75, "TASK": 2.34, "r²SCAN": 2.11}}, "passivated": "No deep level was found."}, "agreement_of_the_functionals": {"spread_of_the_binding_energy_at_mid-gap": "1.31 eV, or 25% of HSE06's binding energy", "all_give_the_reaction_with_the_elements_one_sign": true, "all_give_one_effect_on_the_gap": true}, "bare_at_mid-gap_in_HSE06": [{"charge": "+2", "net_spin_moment_mu_B": 0, "atoms": [{"atom": "Ga9", "bonds_angstrom": {"O91": 1.842, "O122": 1.853, "O83": 1.872, "O241": 1.919}, "bond_angles_degrees": [88.4, 88.6, 94.8, 106.8, 141.2, 151.1], "iao_charge": 0.97, "iao_charge_in_the_clean_stack": 0.96}, {"atom": "Zn53", "bonds_angstrom": {"O111": 1.925, "O217": 1.968, "O190": 2.01, "O142": 2.022}, "bond_angles_degrees": [86.5, 105.0, 108.4, 109.9, 118.2, 122.4], "iao_charge": 1.49, "iao_charge_in_the_clean_stack": 1.49}, {"atom": "In14", "bonds_angstrom": {"O137": 2.06, "O190": 2.117, "O132": 2.18, "O143": 2.189, "O97": 2.204}, "iao_charge": 1.06, "iao_charge_in_the_clean_stack": 1.04}, {"atom": "Zn32", "bonds_angstrom": {"O117": 1.962, "O190": 1.974, "O81": 2.021, "O241": 2.079}, "bond_angles_degrees": [86.8, 91.6, 106.4, 107.4, 118.8, 143.0], "iao_charge": 1.51, "iao_charge_in_the_clean_stack": 1.52}, {"atom": "Zn36", "bonds_angstrom": {"O97": 1.919, "O68": 1.944, "O220": 1.955, "O243": 2.073}, "bond_angles_degrees": [80.7, 93.2, 113.2, 114.3, 117.7, 125.1], "iao_charge": 1.47, "iao_charge_in_the_clean_stack": 1.49}, {"atom": "O190", "bonds_angstrom": {"Zn32": 1.974, "Zn53": 2.01, "In14": 2.117, "Hf174": 2.504}, "bond_angles_degrees": [88.1, 90.3, 96.8, 115.9, 125.3, 131.1], "iao_charge": -1.14, "iao_charge_in_the_clean_stack": -1.03}], "distances_across_the_defect_angstrom": {"Zn53–Zn32": 2.98, "Ga9–Zn53": 3.4, "Zn53–In14": 3.5, "Ga9–Zn32": 3.51, "In14–Zn32": 3.63, "Ga9–In14": 4.11}, "new_bonds_angstrom": {"Zn53–O190": 2.01, "Zn59–O122": 2.24}, "broken_bonds_angstrom": {"Zn36–O190": 3.34}, "largest_move_of_a_host_atom_angstrom": {"within 5 Å": 0.94, "beyond": 0.29}, "included_correction_for_periodic_images_eV": 0.15}], "passivated_in_HSE06": [{"charge": "0", "net_spin_moment_mu_B": 0, "atoms": [{"atom": "F264", "bonds_angstrom": {"Ga9": 1.889, "Zn53": 2.06, "In14": 2.307}, "bond_angles_degrees": [102.8, 112.4, 140.9], "iao_charge": -0.56}, {"atom": "F265", "bonds_angstrom": {"Zn64": 2.02, "In14": 2.303}, "bond_angles_degrees": [91.8], "iao_charge": -0.73}, {"atom": "Ga9", "bonds_angstrom": {"O91": 1.848, "O122": 1.878, "F264": 1.889, "O83": 1.969, "O241": 2.037}, "iao_charge": 1.01, "iao_charge_in_the_clean_stack": 0.96}, {"atom": "Zn53", "bonds_angstrom": {"O111": 1.949, "O142": 1.977, "O217": 2.0, "F264": 2.06}, "bond_angles_degrees": [91.0, 98.5, 101.4, 103.9, 114.2, 141.6], "iao_charge": 1.52, "iao_charge_in_the_clean_stack": 1.49}, {"atom": "In14", "bonds_angstrom": {"O137": 2.07, "O190": 2.17, "O97": 2.181, "O132": 2.264, "O143": 2.297, "F265": 2.303, "F264": 2.307}, "iao_charge": 1.12, "iao_charge_in_the_clean_stack": 1.04}, {"atom": "Zn32", "bonds_angstrom": {"O190": 1.96, "O241": 2.01, "O117": 2.011, "O81": 2.065}, "bond_angles_degrees": [86.9, 92.1, 105.1, 113.6, 119.7, 137.5], "iao_charge": 1.51, "iao_charge_in_the_clean_stack": 1.52}, {"atom": "Zn36", "bonds_angstrom": {"O97": 1.861, "O68": 1.997, "O220": 1.997, "O243": 2.021}, "bond_angles_degrees": [83.1, 91.7, 101.6, 122.7, 126.4, 126.9], "iao_charge": 1.48, "iao_charge_in_the_clean_stack": 1.49}, {"atom": "O190", "bonds_angstrom": {"Zn32": 1.96, "Hf174": 2.076, "In14": 2.17}, "bond_angles_degrees": [95.4, 118.5, 146.1], "iao_charge": -1.03, "iao_charge_in_the_clean_stack": -1.03}], "distances_across_the_defect_angstrom": {"Zn53–Zn32": 3.1, "Ga9–Zn53": 3.28, "Zn53–In14": 3.42, "Ga9–Zn32": 3.55, "In14–Zn32": 3.55, "Ga9–In14": 3.96}, "new_bonds_angstrom": {"Ga3–O67": 2.17, "Ga9–F264": 1.89, "In14–F264": 2.31, "In14–F265": 2.3, "Zn31–O104": 2.1, "Zn34–O83": 2.09, "Zn46–O245": 2.28, "Zn50–O111": 1.91, "Zn53–F264": 2.06, "Zn59–O122": 2.06, "Zn64–F265": 2.02, "Hf158–O210": 2.29}, "broken_bonds_angstrom": {"Zn36–O190": 2.86, "Zn37–O210": 3.21, "Zn50–O104": 2.92, "Zn59–O83": 2.79, "Zn64–O111": 3.21, "Hf182–O192": 2.96}, "largest_move_of_a_host_atom_angstrom": {"within 5 Å": 0.98, "beyond": 0.97}, "included_correction_for_periodic_images_eV": 0.0, "near_atoms_angstrom": {"F264": [-0.08, -0.76, 0.19], "Zn53": [1.35, 0.42, 1.09], "F265": [0.52, 1.51, -0.84], "In14": [-1.64, 0.79, -0.51], "O190": [-0.99, 1.3, 1.5], "O111": [2.57, 0.14, -0.41], "O132": [-1.0, -0.28, -2.39], "Ga9": [0.06, -2.58, 0.68], "Zn64": [0.51, 0.87, -2.75], "Zn32": [-1.12, -0.07, 2.9], "O83": [1.46, -2.68, -0.69], "O137": [-3.18, -0.46, 0.1], "O241": [-0.8, -2.0, 2.44], "O217": [2.04, -0.92, 2.41], "Zn59": [-0.75, -2.23, -2.31], "O142": [1.58, 2.15, 2.01], "O122": [-1.3, -3.08, -0.51], "O97": [-1.51, 2.94, -0.87], "Zn62": [2.81, 1.85, -1.29], "Hf174": [-0.2, 2.77, 2.73], "Zn33": [0.27, 3.85, -0.66], "O143": [-3.07, 1.27, -2.24], "O91": [1.19, -3.6, 1.73], "O85": [-0.09, 2.56, -3.49], "Zn36": [-2.63, 3.44, 0.53], "O81": [-0.33, 1.34, 4.19], "O117": [-3.09, -0.38, 3.15], "O95": [2.07, 3.63, -1.61], "O243": [-2.11, 3.61, 2.48], "O220": [-4.16, 2.39, 1.28], "O68": [-2.69, 5.42, 0.31]}}], "higher_forms_with_the_passivant": {"charge 0": {"HSE06": [{"eV_higher": 0.25, "net_spin_moment_mu_B": 0, "new_bonds_angstrom": {"Ga9–F264": 1.85, "In14–F264": 2.2, "In22–F265": 2.3, "Zn31–F265": 2.08, "Zn33–F265": 2.15, "Zn46–F265": 2.13, "Zn53–O190": 2.1}, "broken_bonds_angstrom": {"Zn36–O190": 2.91}}], "r²SCAN": [{"eV_higher": 0.16, "net_spin_moment_mu_B": 0, "new_bonds_angstrom": {"Ga9–F264": 1.87, "In14–F264": 2.17, "In22–F265": 2.3, "Zn31–F265": 2.09, "Zn33–F265": 2.14, "Zn46–F265": 2.13, "Zn53–O190": 2.08}, "broken_bonds_angstrom": {"Zn36–O190": 2.93}}, {"eV_higher": 0.23, "net_spin_moment_mu_B": 0, "new_bonds_angstrom": {"Ga9–F264": 1.87, "In14–F264": 2.2, "Zn28–F265": 1.91, "Zn29–O122": 2.0, "Zn53–O190": 2.11, "Zn59–F265": 2.01}, "broken_bonds_angstrom": {"Zn36–O190": 2.97}}, {"eV_higher": 0.63, "net_spin_moment_mu_B": 0, "new_bonds_angstrom": {"Ga9–F264": 1.9, "In14–F264": 2.16, "Zn32–F265": 1.98, "Zn46–O245": 2.29, "Zn53–O190": 2.12, "Hf154–F265": 2.59, "Hf182–F265": 2.16}, "broken_bonds_angstrom": {"Zn32–O81": 3.2, "Zn36–O190": 2.96, "Hf182–O192": 3.27}}]}}, "run_times": ["r²SCAN relaxation in our DFT code, 40 runs (262 to 264 atoms): 108 to 1,723 s each on 16 vCPUs (AMD EPYC, Intel Xeon).", "search of the defect's forms with the learned potential PET-MAD, 6 runs (262 to 264 atoms): 176 to 736 s each on 16 vCPUs (AMD EPYC, Intel Xeon).", "r²SCAN single point with a search for lower states in our DFT code, 5 runs (262 to 264 atoms): 173 to 365 s each on 32 vCPUs (AMD EPYC, Intel Xeon).", "r²SCAN rough single points on the proposed forms in our DFT code, 15 runs (262 to 264 atoms): 128 to 532 s each on 16 vCPUs (AMD EPYC, Intel Xeon).", "relaxations with a learned potential, and not DFT, 8 runs (262 to 264 atoms): 8 to 19 s each on one shared H100.", "HSE06 relaxation in our DFT code, 4 runs (262 to 264 atoms): 25 to 42 s each on one H200.", "HSE06 single point with a search for lower states in our DFT code (263 atoms): 1,211 s on 32 vCPUs (AMD EPYC).", "HSE06 relaxation in our DFT code, 3 runs (262 atoms): 29 to 50 s each on one H100.", "HSE06 single point with a search for lower states in our DFT code (262 atoms): 61 s on one H100.", "HSE06 single point with a search for lower states in our DFT code, 3 runs (262 to 264 atoms): 60 to 69 s each on one H200.", "HISS single point with a search for lower states in our DFT code (262 atoms): 84 s on one H100.", "HISS single point with a search for lower states in our DFT code (263 atoms): 1,617 s on 32 vCPUs (AMD EPYC).", "HISS single point with a search for lower states in our DFT code, 2 runs (262 to 264 atoms): 104 to 109 s each on one H200.", "TASK single point with a search for lower states in our DFT code, 3 runs (262 to 263 atoms): 174 to 575 s each on 32 vCPUs (AMD EPYC).", "HSE06 relaxation in our DFT code, 2 runs (264 atoms): 400 to 402 s each on 32 vCPUs (AMD EPYC)."]}